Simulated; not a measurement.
{"formula": "Hf3Zr6N", "space_group": "Cmc2_1", "property": "electric field gradients and quadrupole couplings", "method": {"name": "r²SCAN", "program": "dft", "known_error": "In our tests on 74 crystals, 83 quadrupole couplings of various elements lay typically 10% from the measured ones, and within 25% four times in five, though small ones can be far off."}, "notes": ["The gradients are for atoms at rest. Vzz is the tensor's principal value of largest size. A coupling is the size of eQVzz/h, for the isotope's tabulated quadrupole moment Q (Stone, IAEA, INDC(NDS)-0833, 2021). A site's number counts its element's sites in the structure's order.", "Spin–orbit coupling is left out, which can move the gradients at and beside Hf. In our tests it moved some heavy elements' by next to nothing, and Bi's in Bi₂Se₃ by over half."], "structure": {"cell": {"a": 9.722, "b": 16.939, "c": 5.143}, "sites": [["Hf", "4a", 0, 0.1112, 0], ["Hf", "8b", 0.1642, 0.387, 0.4992], ["Zr", "4a", 0, 0.2237, 0.5016], ["Zr", "4a", 0, 0.4431, 0.0044], ["Zr", "8b", 0.1634, 0.2785, 0.0053], ["Zr", "8b", 0.1655, 0.0546, 0.4982], ["N", "4a", 0, 0.3343, 0.2582]], "relaxed_in": "r²SCAN", "starting_structure": "a calculated one from the Alexandria database"}, "values": {"sites": {"Hf1": {"Vzz_1e21_V_per_m2": 9.57, "asymmetry": 0.22, "isotope": "177Hf", "quadrupole_coupling_size_MHz": 780, "highest_NQR_line_MHz": 166}, "Hf2": {"Vzz_1e21_V_per_m2": -20.8, "asymmetry": 0.43, "isotope": "177Hf", "quadrupole_coupling_size_MHz": 1693, "highest_NQR_line_MHz": 356}, "Zr1": {"Vzz_1e21_V_per_m2": -8.51, "asymmetry": 0.53, "isotope": "91Zr", "quadrupole_coupling_size_MHz": 36.2, "highest_NQR_line_MHz": 10.3}, "Zr2": {"Vzz_1e21_V_per_m2": -9.09, "asymmetry": 0.29, "isotope": "91Zr", "quadrupole_coupling_size_MHz": 38.7, "highest_NQR_line_MHz": 11.4}, "Zr3": {"Vzz_1e21_V_per_m2": -8.94, "asymmetry": 0.39, "isotope": "91Zr", "quadrupole_coupling_size_MHz": 38.0, "highest_NQR_line_MHz": 11.1}, "Zr4": {"Vzz_1e21_V_per_m2": 4.08, "asymmetry": 0.42, "isotope": "91Zr", "quadrupole_coupling_size_MHz": 17.4, "highest_NQR_line_MHz": 5.05}, "N": {"Vzz_1e21_V_per_m2": -0.39, "asymmetry": 0.69, "Vzz_axis": "at 51° to its shortest bond (to Hf)", "isotope": "14N", "quadrupole_coupling_size_MHz": 0.192, "highest_NQR_line_MHz": 0.177}}}, "ground_state": {"method": "r²SCAN", "program": "dft", "energy_above_hull_meV_per_atom": 24, "magnetic_order": "none"}, "notes_on_the_results": {"notes": ["By Löwdin's projections, N's p orbital along the axis of Vzz holds 1.41 electrons, and the two across it 1.39 each on average. These counts move charge from anions to cations, so they compare only between sites with like neighbours, and to about 0.03 electron. In our tests an imbalance of under 0.2 electron followed the gradient poorly.", "At Hf1, Hf2, Zr1, Zr2, Zr3 and Zr4, a coarser mesh of k-points may change the gradient by up to a quarter, or by 0.04 × 10²¹ V/m² where it is small."]}, "run_times": {"this_property": ["r²SCAN single point with electric field gradients, 2 runs (20 atoms): 33 s (210 k-points) and 55 s (480 k-points) on 16 vCPUs.", "r²SCAN single point (20 atoms, 210 k-points): 50 s on 16 vCPUs (AMD EPYC).", "Together these used 37 vCPU-minutes."]}}